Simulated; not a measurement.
{"formula": "ScZn2Ga", "space_group": "Cmcm", "property": "plasma frequency and Fermi velocity", "method": {"name": "r²SCAN", "program": "The DFT code and BoltzTraP2 26.3.1", "known_error": "In our tests on 28 metals, its plasma frequencies missed the measured ones by 13% in the median and were mostly too high, most of all in the magnets Fe and FeSn, at 1.7 and 2.6 times the measured."}, "notes": ["BoltzTraP2 interpolated the bands from 918 irreducible k-points. The sums over the Fermi surface are at 300 K, without spin–orbit coupling. The plasma frequency is Drude's, unscreened. All electrons are taken to have one mean free path λ, which isn't calculated. Correlations that make electrons heavier are left out."], "values": {"plasma_frequency_eV": 3.36, "rms_fermi_velocity_1e5_m_per_s": 3.98, "resistivity_times_mean_free_path_1e-16_ohm_m2": 19.1, "lowest_plasma_frequency_eV": 2.16, "highest_plasma_frequency_eV": 4.28, "resistivity_times_mean_free_path_along_best_axis_1e-16_ohm_m2": 12.8, "resistivity_times_mean_free_path_along_worst_axis_1e-16_ohm_m2": 37.1}, "structure": {"cell": {"a": 3.991, "b": 15.522, "c": 8.739}, "sites": [["Sc", "4a", 0, 0, 0], ["Sc", "4c", 0, 0.1903, 0.25], ["Zn", "4c", 0, 0.3868, 0.25], ["Zn", "4c", 0, 0.5409, 0.25], ["Zn", "8f", 0, 0.1985, 0.6035], ["Ga", "8f", 0, 0.3619, 0.5303]], "relaxed_in": "r²SCAN", "starting_structure": "a calculated one from the Alexandria database"}, "ground_state": {"method": "r²SCAN", "program": "dft", "energy_above_hull_meV_per_atom": 64, "magnetic_order": "none"}, "notes_on_the_results": {"notes": ["The plasma frequency is 4.28 eV along a, 3.30 along c and 2.16 along b, with a root mean square of 3.36. On their own k-mesh, these sums have 0.46 states per eV and atom at the Fermi level.", "The resistivity times λ is 12.8 × 10⁻¹⁶ Ω m² along a, 19.4 along c and 37.1 along b, with a harmonic mean of 19.1."]}, "run_times": {"this_property": ["r²SCAN single point with band energies, 7 runs (16 atoms, 192 k-points): from 17 s (bands at 64 k-points) to 54 s (bands at 918 k-points) on 16 vCPUs (Intel Xeon), summing to 3.8 min.", "BoltzTraP2, band interpolation and Boltzmann transport, 4 runs (16 atoms, 8 bands): from 2 s (64 irreducible k-points) to 7 s (918 irreducible k-points) on 4 vCPUs (AMD EPYC), summing to 16 s.", "Together these used 62 vCPU-minutes."]}}